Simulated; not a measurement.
{"formula": "VBO3", "space_group": "P2_1/m", "property": "orbital make-up of the electronic states", "method": {"name": "r²SCAN+U (U = 1 eV on V), with Löwdin's projections of the states", "program": "our DFT code", "known_error": "In our tests on eleven compounds of Cr to Ni, VASP's U, which acts on other orbitals than our DFT code's, gave the d states 1 to 9 points more of the valence edge, in one made the lowest empty state another band's, and moved the d states' centre up by up to 0.4 eV and the anion's p down by up to 0.6 in the five where those were compared, while another choice of orbitals often changes a share by 10 to 60% of itself."}, "notes": ["Our DFT code projects the states on free atoms' orbitals, made orthogonal by Löwdin's method, and our own script averages over energy, so counts and shares are approximate.", "A shell's centre is the mean energy of the middle 80% of its filled states, over all its element's atoms, and its marks are the means around their 10% and 90% points. Its count includes its share of the bonds, so a formally empty shell has one too.", "What a shell has below the lowest energy that is counted, as in the 2s bands of N, O and F, is left out, so its count can be short.", "Energies are from the valence-band top, and states are counted down to −12 eV. A shell may have gaps between its marks, so its centre is a mean and needn't be a level. Weight in a distant band can pull a mark far out, and the centre too.", "The U lowers the filled states of the shell that it acts on and raises the empty ones, so these figures depend on its size.", "The shares of the highest filled and the lowest empty state are means over any states that are degenerate with them. Those within 0.3 eV can differ, since a flatter band nearby can outweigh that state.", "The rest of the states lies in shells that aren't named, such as most elements' outer s, or in no orbital, as between the atoms. Most metals' empty p shells aren't projected on, so their neighbours' counts and shares take in part of that weight.", "The remaining notes are on the crystal's structure and ground state.", "In our tests on oxides, the gap in r²SCAN with a U missed measured ones by 0.5 eV on average, and was about as often too wide as too narrow.", "r²SCAN+U can choose the wrong magnetic order, or give one to a crystal that really has none.", "With a U, an order of the d orbitals can distort a crystal far more than it really does."], "caution": "The crystal's structure or ground state is in some doubt; see the notes after the results.", "structure": {"cell": {"a": 3.131, "b": 7.257, "c": 4.397, "beta": 108.57}, "sites": [["V", "2a", 0, 0, 0], ["B", "2e", 0.2757, 0.25, 0.562], ["O", "2e", 0.1075, 0.25, 0.2352], ["O", "4f", 0.3612, 0.0885, 0.735]], "relaxed_in": "r²SCAN+U (U = 1 eV on V)", "starting_structure": "a calculated one from the Alexandria database"}, "values": {"filled_shells": {"V 3d": {"electrons_per_atom": 3.1, "centre_eV": -2.11, "lower_mark_eV": -6.6, "upper_mark_eV": -0.2}, "B 2p": {"electrons_per_atom": 1.0, "centre_eV": -6.34, "lower_mark_eV": -7.5, "upper_mark_eV": -4.2}, "O 2p": {"electrons_per_atom": 5.0, "centre_eV": -4.67, "lower_mark_eV": -7.6, "upper_mark_eV": -2.3}}, "shares_within_0.3_eV_of_the_valence_band_top_percent": {"V 3d": 77, "O 2p": 21, "B 2p": 1, "the rest": 1}, "shares_within_0.3_eV_of_the_conduction_band_bottom_percent": {"V 3d": 84, "O 2p": 13, "B 2p": 2, "the rest": 1}, "shares_of_the_highest_filled_state_percent": {"V 3d": 71, "O 2p": 26, "the rest": 2}, "shares_of_the_lowest_empty_state_percent": {"V 3d": 83, "O 2p": 10, "B 2p": 5, "the rest": 2}, "other_spins_edge_below_the_valence_band_top_eV": 1.62, "other_spins_edge_above_the_conduction_band_bottom_eV": 1.23, "top_and_bottom_have_opposite_spins": false}, "ground_state": {"method": "r²SCAN+U", "program": "our DFT code", "energy_above_hull_meV_per_atom": 45, "magnetic_order": "ferromagnetic"}, "notes_on_the_results": {"notes": ["The remaining notes are on the crystal's structure and ground state.", "The crystal's relaxation began in space group Cmcm with 10 atoms in the primitive cell, and didn't keep that symmetry.", "The crystal lies 45 meV per atom above another structure of this formula, a measured one (COD 7209472) in space group R-3c.", "The electrons with a U may settle in several states, and this is the lowest that a search found in this cell."]}, "run_times": {"this_property": ["Our DFT code, r²SCAN+U single point with density of states (10 atoms, 216 k-points, 1,976-point k-mesh for the density of states, spin-polarised): 38 s on 16 vCPUs (AMD EPYC)."]}}